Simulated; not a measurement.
{"formula": "V5Rh6Zn", "space_group": "Immm", "property": "magnetic ground state among collinear orders", "method": {"name": "r²SCAN", "program": "dft", "known_error": "On metals of V to Ni other than oxides and halides in our tests, it told rightly whether a magnet has a net moment or is an antiferromagnet in 82 of 96, made strong magnets' net moments 14% too large on average, and gave moments to 13 of 22 that have no magnetic order. Its competing phases and elements may have used any of our builds. Put on one zero, their energies agreed within 0.13 meV per atom in nine of ten, but about one magnetic run in fifty ended in another state."}, "notes": ["The moments are spins alone, and a site's is that within a sphere whose radius is about 0.4 of its atom's shortest bond.", "A label such as V1 counts that element's sites, in the structure's order.", "Plain r²SCAN's moments in the antiferromagnetic metals that we tested were about right where the measured ones are large, but 1 to 2 μB too high where those are about 2 μB or less. Plain r²SCAN also gives moments, small or large, to many metals that have no magnetic order."], "caution": "Some of these results are doubtful; see the notes after them.", "values": {"magnetic_order": "antiferromagnetic", "kind_of_order_is_decided_in_this_method": false, "net_moment_μB_per_formula_unit": 0.0, "site_moments_μB": {"V1": [0.9, -0.9], "V2": [0.46, -0.46], "V3": [0.86, -0.86], "Rh1": [0.04, -0.04]}, "list_of_orders": [{"order": "the ground state's order (spins opposed in all of the V1–V3 pairs at 2.63 Å, none of the V3–V3 pairs at 3.45 Å, all of the V2–V3 pairs at 3.50 Å and none of the V3–V3 pairs at 3.98 Å)", "energy_meV_per_magnetic_atom": -2.7}, {"order": "spins opposed in all of the V1–V3 pairs at 2.63 Å, none of the V3–V3 pairs at 3.45 Å, half of the V2–V3 pairs at 3.50 Å and none of the V3–V3 pairs at 3.98 Å", "energy_meV_per_magnetic_atom": -1.4}, {"order": "spins opposed in all of the V1–V3 pairs at 2.63 Å, none of the V3–V3 pairs at 3.45 Å, none of the V2–V3 pairs at 3.50 Å and none of the V3–V3 pairs at 3.98 Å", "energy_meV_per_magnetic_atom": 0}]}, "structure": {"cell": {"a": 3.98, "b": 6.951, "c": 11.684}, "sites": [["V", "2a", 0, 0, 0], ["V", "4i", 0, 0, 0.3166], ["V", "4j", 0.5, 0, 0.1479], ["Rh", "4h", 0, 0.2301, 0.5], ["Rh", "8l", 0, 0.2633, 0.169], ["Zn", "2d", 0.5, 0, 0.5]], "relaxed_in": "r²SCAN", "starting_structure": "a calculated one from the Alexandria database"}, "ground_state": {"method": "r²SCAN", "program": "dft", "energy_above_hull_meV_per_atom": 22}, "notes_on_the_results": {"notes": ["By their coarse meshes of k-points, the list's energies can be several meV off.", "The magnetic order is undecided, since the lowest states are too close to rank with confidence. One of them has a net moment of 1.6 μB per formula unit, and the values are for another. Spins are opposed in all of the V1–V3 pairs at 2.64 Å and in none of the V2–V3 pairs at 2.80 Å.", "This is the lowest state found from 26 collinear starts. The list's distances and energies, per V, are from rougher runs with fewer k-points, on the structure relaxed from parallel spins. With the two compared states relaxed and with the full k-points, this state lies 2.5 meV per V below the state that parallel spins led to. Some spins of a parallel start turned over by themselves, so there is no relaxed parallel state to compare with. The list leaves out further states, from +0.9 up."]}}